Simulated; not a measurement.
{"step": "SiH2N(CH3)2* → SiHN(CH3)2* + H*", "face": "Mo(321)", "about": "Part of a network of reactions for the thermal atomic layer deposition of Mo on itself. The slab was cut from the crystal at rev-vdW-DF2's lattice (a = 3.149 Å), and is 8.2 Å thick, with its lowest 45% of atoms held. It has narrow (110) terraces, between close-packed steps. In rev-vdW-DF2's tests of this slab with Cl, CO and an adatom, a finer k-mesh than the energies' moved an energy of adsorption by up to 0.02 eV (0.9%), a wider cell (where the site was the same) by 0.010 eV (0.5%), and more held layers by 0.007 eV (0.4%), where the percentages are of those energies' mean size.", "method": "Plane-wave PAW DFT in our DFT code. rev-vdW-DF2 made the structures and vibrations, from starts that learned potentials proposed, and r²SCAN+rVV10, optB88-vdW and RPBE are single points on those structures. optB88-vdW is close kin to rev-vdW-DF2, so their agreement shows little, and RPBE has no dispersion, so it binds large fragments too weakly. A star marks what is adsorbed. Each fragment is alone in its cell on a clean face, where a film that grows is crowded and rough. Energies are electronic, with no zero-point energy unless they say so. The slab is Mo66, with its lowest 30 atoms held, in a cell of 1.11 nm² by 25 Å, with a dipole correction. Its k-mesh is 2×2 shifted for structures and 3×3 for energies, which are extrapolated from a Gaussian smearing of 0.2 eV. Each energy had a search for lower electronic states. rev-vdW-DF2's also tested for a magnet, and the other methods have spin only where it found one. Wavenumbers are with the slab held still, so by the reduced mass the stretch of a bond to one of its atoms is too low, by up to about half where that atom is much the lighter. Reactants and products are each at their lowest found, and apart, from runs that aren't among those timed here. Atoms count as bonded within 1.22 times the sum of their covalent radii plus 0.1 Å, and hollows of different stacking aren't told apart.", "search": "The learned potential PET-MAD began 18 scans and 40 guesses with the bonds half made, and refined the lowest, which it also tried at 24 other places. Another learned potential climbed from 32 copies of the lowest tops. DFT tried 4 of the lowest paths, and a lower one may exist. Moves between sites and conformers are taken to be faster than the step. One calculator jumped between all these structures, which is the likely cause of any warning on its trajectory's energy.", "known_errors": ["Against 15 barriers of small molecules on Ru, Rh, Ir and NiAl, derived from measurements (three are those of functionals that match molecular beams, one of them RPBE), the mean absolute error was 0.41 eV (46% of the mean size) in rev-vdW-DF2, 0.50 (55%) in r²SCAN+rVV10, 0.35 (39%) in optB88-vdW and 0.16 (18%) in RPBE. On average rev-vdW-DF2 put the 7 from the gas 0.56 eV (77%) too low, the 5 splittings on the surface 0.29 eV (31%) too low and the 3 recombinations 0.28 eV (22%) too high. In rev-vdW-DF2, 29 differences between them of over 0.2 eV (0.87 on average) were 58% off, and 86% had the right sign. So rev-vdW-DF2 missed our pass mark (0.2 eV and 25%, with differences under 50% off and 85% right in sign). RPBE met it. Trends between faces are barely tested. No measured case had a halogen, a precursor or a large ligand, or was on Mo or a silicide.", "A random 162 steps were searched again on PET-MAD alone, about three times as hard and from another seed. In rev-vdW-DF2 its top was over 0.1 eV lower (about 14% of a typical barrier) in 24, and that much higher in 11. Only 10 of the lower ones were converged saddles that lead to the products, and those were at most 0.5 eV lower.", "As a test of the program alone, VASP made r²SCAN+rVV10 single points on the same structures for 1099 steps of smaller fragments without spin. Its barriers differed from our DFT code's by a mean 0.004 eV (0.6% of their mean size), and by at most 0.03."], "outcome": "The top is a saddle that was converged on DFT's forces, with a negative curvature along its mode. DFT relaxations from its two sides gave the structures before and after it. Those could stop at 0.05 eV/Å, so either may be a shelf and no true minimum.", "top_above_the_reactants_eV": {"rev-vdW-DF2": 0.11, "r²SCAN+rVV10": 0.1, "optB88-vdW": 0.12, "RPBE": 0.12, "range": "0.02 eV, 18% of their mean size (0.02 eV without RPBE)"}, "reaction_energy_eV": {"rev-vdW-DF2": -0.54, "r²SCAN+rVV10": -0.64, "optB88-vdW": -0.52, "RPBE": -0.57, "range": "0.12 eV, 21% of their mean size (0.12 eV without RPBE)", "signs": "agree"}, "rates": {"about": "By transition-state theory, at kT/h over the highest in free energy of the top and the two sides, with no tunnelling, diffusion or count of equivalent paths. Where two fragments meet, a constant is per site, and is to be multiplied by both coverages. The adsorbate's atoms vibrate harmonically on a rigid slab, with imaginary modes and those under 50 cm⁻¹ raised to that, which understates the entropy of what is loosely bound.", "°C": [200, 300, 400], "forward": {"rev-vdW-DF2_zero_point_change_to_the_top_eV": -0.07, "rev-vdW-DF2_prefactor_over_the_top_at_300_°C_per_s": "1.1e+13", "log10_rate_constant_per_s": {"rev-vdW-DF2": [12.5, 12.7, 12.8], "r²SCAN+rVV10": [12.6, 12.7, 12.8], "optB88-vdW": [12.4, 12.5, 12.7], "RPBE": [12.4, 12.6, 12.7], "range": [0.2, 0.2, 0.1], "range_without_RPBE": [0.2, 0.2, 0.1]}}, "backward": {"rev-vdW-DF2_zero_point_change_to_the_top_eV": -0.05, "rev-vdW-DF2_prefactor_over_the_top_at_300_°C_per_s": "6.9e+12", "log10_rate_constant_per_s": {"rev-vdW-DF2": [6.4, 7.5, 8.4], "r²SCAN+rVV10": [5.4, 6.7, 7.7], "optB88-vdW": [6.4, 7.6, 8.4], "RPBE": [5.9, 7.2, 8.1], "range": [1.0, 0.9, 0.7], "range_without_RPBE": [1.0, 0.9, 0.7]}}}, "in_rev-vdW-DF2": {"apart": {"SiH2N(CH3)2*": "N to 1 Mo; Si to 5 Mo; H to 1 Mo (×2)", "SiHN(CH3)2*": "N to 1 Mo; Si to 5 Mo; H to 1 Mo", "H*": "H to 2 Mo"}, "along_the_path": {"before": {"eV_against_the_top_on_the_structures_mesh": -0.1, "parting_Si10–H11_Å": 1.7, "bonded": "N to 1 Mo; Si to 5 Mo; H to 1 Mo (×2)"}, "top": {"eV_against_the_top_on_the_structures_mesh": 0.0, "parting_Si10–H11_Å": 2.1, "bonded": "N to 1 Mo; Si to 5 Mo; H to 1 Mo (×2)"}, "after": {"eV_against_the_top_on_the_structures_mesh": -0.41, "parting_Si10–H11_Å": 3.38, "bonded": "N to 1 Mo; Si to 5 Mo; H to 3 Mo; H to 1 Mo"}}, "at_the_top": {"bonds_to_the_slab_Å": {"N5–Mo(s)": [2.44], "Si10–Mo(s)": [2.46, 2.46, 2.69, 2.84, 2.97], "H11–Mo(s)": [1.8], "H12–Mo(s)": [1.97]}, "own_bonds_Å": {"C1–N5": 1.48, "N5–C6": 1.48, "N5–Si10": 1.81, "Si10–H12": 1.71}, "bader_charge_e": -0.66, "bader_charges_e": {"C1": 0.29, "N5": -1.39, "C6": 0.31, "Si10": 0.98}, "work_function_eV": {"clean": 4.45, "with_it": 3.82}, "d_band_centre_of_the_bonded_atoms_when_clean_eV": -0.21, "largest_move_of_a_slab_atom_Å": 0.19, "wavenumbers_cm-1": "559i 66 106 138 179 206 223 242 267 327 371 404 456 604 655 890 898 1013 1074 1104 1128 1209 1244 1380 1398 1407 1430 1433 1446 1558 2853 2897 2926 2965 2985 3015", "structure_Å": "C1 0.00 0.00 2.73; H2 0.83 -0.19 2.04; H3 0.32 0.74 3.49; H4 -0.27 -0.94 3.24; N5 -1.17 0.50 1.97; C6 -2.26 0.84 2.90; H7 -2.63 -0.07 3.41; H8 -3.11 1.30 2.35; H9 -1.93 1.57 3.66; Si10 -0.83 1.68 0.63; H11 1.07 2.45 1.08; H12 -1.26 3.24 1.17; Mo(s) -1.76 -0.96 0.11; Mo(s) 0.16 -0.24 -1.41; Mo(s) -1.87 1.65 -1.59; Mo(s) -0.95 4.06 -0.59; Mo(s) 1.18 2.15 -0.69"}}, "run_times": ["a search for a fragment's poses with the learned potential PET-MAD (78 atoms): 458 s on 16 vCPUs (Intel Xeon).", "a search for a step's saddles with the learned potential PET-MAD (78 atoms): 378 s on 16 vCPUs (AMD EPYC).", "rev-vdW-DF2 search for a saddle and its ends in our DFT code, with the learned potential PET-MAD choosing the steps, 2 runs (78 atoms): 321 to 601 s each on 16 vCPUs (AMD EPYC).", "rev-vdW-DF2 relaxation of a slab in our DFT code (66 atoms): 29 s on 16 vCPUs (AMD EPYC).", "rev-vdW-DF2 single point on a slab in our DFT code, with a search for lower electronic states, 3 runs (66 to 78 atoms): 16 to 1,023 s each on 16 vCPUs (AMD EPYC, Intel Xeon).", "r²SCAN+rVV10 single point on a slab in our DFT code, with a search for lower electronic states, 2 runs (66 to 78 atoms): 117 to 180 s each on 16 vCPUs (AMD EPYC).", "optB88-vdW single point on a slab in our DFT code, with a search for lower electronic states, 2 runs (66 to 78 atoms): 36 to 75 s each on 16 vCPUs (AMD EPYC).", "RPBE single point on a slab in our DFT code, with a search for lower electronic states, 2 runs (66 to 78 atoms): 34 to 55 s each on 16 vCPUs (AMD EPYC).", "searches for saddles and their ends with a learned potential, and not DFT (78 atoms): 27 s on one shared H100.", "rev-vdW-DF2 force constants of an adsorbate by finite differences in our DFT code, 2 runs (78 atoms): 855 to 934 s each on 16 vCPUs (AMD EPYC)."]}